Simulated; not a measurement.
{"formula": "La(OH)3", "space_group": "P6_3/m", "property": "relaxed structure and formation energy", "method": {"name": "r²SCAN", "program": "dft", "known_error": "On oxides and halides in our tests, it missed measured formation enthalpies by 0.07 eV per atom and volumes by 1% on average. Its competing phases and elements may have used any of our builds. Put on one zero, their energies agreed within 0.13 meV per atom in nine of ten, but about one magnetic run in fifty ended in another state."}, "notes": ["A learned potential took the relaxation's first steps, and DFT finished it. No distortion of lower symmetry was looked for, except any that an order of spins or orbitals brings, so the crystal may be unstable against one.", "The hull is built from a list of measured and predicted phases of these elements, in the same method. Most of those were relaxed by a learned potential and then loosely by DFT, which in a few left the potential's cell as it was.", "The formation energy leaves out zero-point energy, which matters with so much hydrogen.", "The formation energy is relative to double hcp La, O₂ molecules and H₂ molecules.", "The gap in r²SCAN is typically 20 to 30% too narrow, by our tests."], "caution": "Some of these results are doubtful; see the notes after them.", "structure": {"cell": {"a": 6.552, "c": 3.841}, "sites": [["La", "2c", "1/3", "2/3", 0.25], ["O", "6h", 0.3913, 0.082, 0.25], ["H", "6h", 0.2762, 0.1324, 0.25]], "relaxed_in": "r²SCAN", "before_relaxation": {"source": "a calculated one from the Materials Project", "space_group": "P6_3/m", "cell": {"a": 6.528, "c": 3.833}, "sites": [["La", "2c", "1/3", "2/3", 0.25], ["O", "6h", 0.39, 0.0815, 0.25], ["H", "6h", 0.2752, 0.1337, 0.25]]}}, "values": {"formation_energy_eV_per_atom": -2.086, "energy_above_hull_meV_per_atom": 0, "cohesive_energy_eV_per_atom": 4.87, "band_gap_eV": 4.28, "gap_is_direct": true, "least_direct_gap_eV": 4.28, "density_g_per_cm3": 4.42, "volume_Å3_per_atom": 10.2, "magnetic_order": "none", "dimensions_of_bonding": 3, "is_polar": false, "nearest_neighbours_Å": {"O–H": 0.96, "La–O": 2.55}, "neighbours": {"La": "9 O (3 at 2.55 and 6 at 2.59 Å) [LaO₉ tricapped trigonal prism]", "O": "1 H at 0.96 Å and 3 La (1 at 2.55 and 2 at 2.59 Å)", "H": "1 O at 0.96 Å, facing 2 O at 2.50 Å (O–H···O 115°)"}, "shortest_distances_of_other_pairs_Å": {"La–La": 3.84}, "lowest_mixture_of_other_formulas": [{"formula": "LaO(OH)", "space_group": "P2_1", "share_of_atoms": 0.571, "formation_energy_eV_per_atom": -2.78, "structure_is_by_analogy": true}, {"formula": "H2O", "space_group": "Cmc2_1", "share_of_atoms": 0.429, "formation_energy_eV_per_atom": -1.045, "structure_is_from": "the Materials Project"}], "energy_above_that_mixture_meV_per_atom": -49}, "measured": ["The measured enthalpy of formation is −2.096 eV per atom, at 298 K, by solution calorimetry, taken here to be of the form with space group P6_3/m (from the paper “The standard enthalpies of formation of hydroxides: Pt. 4”).", "The measured heat capacity is 16.77 J/(K·mol of atoms), by adiabatic calorimetry (quoted by Padilla and Gysi, Geochimica et Cosmochimica Acta, 2024).", "The measured standard entropy is 16.83 J/(K·mol of atoms), at 298.15 K (quoted by Pan and Zhu, arXiv:2405.03515, 2024).", "The measured highest infrared-active phonon that isn't an LO mode is 3616 cm⁻¹, an O–H stretch, at room temperature, by infrared spectroscopy, on a powder (Yu et al., Nanomaterials, 2020).", "The measured quadrupole coupling of its La atoms is 22 MHz, for ¹³⁹La, by nuclear magnetic resonance, on a powder (Spencer Noakes, thesis, 2013).", "A measured enthalpy of formation is usually for about 298 K, and from the elements in their standard states. It includes zero-point motion and the heat that the compound and its elements take up from 0 K, which a calculated formation energy leaves out.", "Measured: density 4.445 g/cm³ (hexagonal).", "Measured: density 4.45 g/cm³ (hexagonal).", "Measured: density 4.44 g/cm³.", "Measured: formation enthalpy -1410 kJ/mol (298.15 K).", "Measured: formation enthalpy -1408.7 kJ/mol (298 K).", "Measured: formation enthalpy -1415.5 kJ/mol, or -2.0958 eV/atom."], "notes_on_the_results": {"notes": ["Through its 9 O, La shares faces with 2 La, and edges with 6 La.", "Another structure of this formula, one from the Materials Project in space group P6_3, is level with the crystal, and has nearly the same volume.", "The relaxed crystal is itself among the listed phases, one from the Materials Project, and the Materials Project or the COD lists a sample in its space group.", "No moments survive from a start with parallel spins.", "The band gap is direct, at Γ."]}, "run_times": {"relaxation_and_ground_state": ["r²SCAN single point, 2 runs (14 atoms): 6 s (96 k-points, spin-polarised) and 7 s (360 k-points) on 4 vCPUs (AMD EPYC).", "r²SCAN relaxation (14 atoms, 96 k-points, 8 steps): 9 s on 4 vCPUs (AMD EPYC).", "r²SCAN single point with band energies, 2 runs (14 atoms, 96 k-points): 5 s (bands at 3 k-points) and 10 s (bands at 86 k-points) on 4 vCPUs (AMD EPYC).", "Together these used 2.5 vCPU-minutes."]}}